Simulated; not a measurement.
{"formula": "Rb2TlYCl6", "space_group": "P2_1/c", "property": "Bader charges", "method": {"name": "r²SCAN+rVV10, with Bader's analysis of the density", "program": "our DFT code", "known_error": "In our tests on over 100 crystals, our DFT code's and VASP's mean charges of an element differed by 0.01 e in the median, and by about 0.3 e at most, in perchlorates, where our DFT code's match a calculation with all the electrons."}, "notes": ["A Bader charge is not an oxidation state: in a salt it's usually smaller, and in an alloy it also counts how the atoms share the space.", "Our own script averages the atoms' charges, and gives any maximum of the density on a bond between two like atoms of a non-metal or metalloid to those atoms.", "The values leave out spin–orbit coupling.", "The remaining notes are on the crystal's structure and ground state.", "The gap of a halide in r²SCAN+rVV10 is typically 25 to 35% too narrow, by our tests.", "With spin–orbit coupling a gap in r²SCAN+rVV10 is usually too narrow, so it needn't be nearer the real one than the gap without."], "structure": {"cell": {"a": 7.378, "b": 8.145, "c": 12.744, "beta": 122.61}, "sites": [["Rb", "4e", 0.2119, 0.0838, 0.7483], ["Tl", "2a", 0, 0, 0], ["Y", "2d", 0.5, 0, 0.5], ["Cl", "4e", 0.1567, 0.1673, 0.4518], ["Cl", "4e", 0.2772, 0.723, 0.4354], ["Cl", "4e", 0.3914, 0.0458, 0.269]], "relaxed_in": "r²SCAN+rVV10", "starting_structure": "a calculated one from the Alexandria database"}, "values": {"mean_charges_e": {"Rb": 0.87, "Tl": 0.75, "Y": 2.18, "Cl": -0.78}, "mean_basin_volumes_Å3": {"Rb": 28.5, "Tl": 31.7, "Y": 13.8, "Cl": 35.9}}, "ground_state": {"method": "r²SCAN+rVV10", "program": "our DFT code", "energy_above_hull_meV_per_atom": 23, "magnetic_order": "none"}, "run_times": {"this_property": ["Our DFT code, r²SCAN+rVV10 single point with Bader charges (20 atoms, 60 k-points): 22 s on 16 vCPUs (Intel Xeon)."]}}